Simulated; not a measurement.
{"formula": "Sr2PdZn3Ga4", "space_group": "P-4m2", "property": "surface energy and work function", "of": {"face": "(0 0 1)", "terminations": ["Ga, with PdZn at 1.29 Å beneath it as cut", "Sr, with Zn at 1.25 Å beneath it as cut"]}, "method": {"name": "r²SCAN on a slab", "program": "dft", "known_error": "In our r²SCAN tests, work functions were 0.2 eV too low on average and up to 0.7 (37 faces of 16 crystals), and five elements' mean surface energies within 21% of measurement; compounds' are untested."}, "notes": ["The surface stress is rough: in our test on one face of a metal, it went from 0.8 to 1.9 N/m with the mesh and the thickness.", "The cut breaks 21.0 Sr–Ga (3.36 Å), 10.5 Sr–Pd (3.40 Å), 10.5 Sr–Zn (3.40 Å) and 5.2 Zn–Ga (2.57 Å) bonds per nm², for the two new faces together.", "The slab's two sides differ, so its energy and stress are their means, and any pair of numbers is in the order of the terminations.", "The slab is bare and stoichiometric. A learned potential (PET-OMat) chose its cut and starting positions, from which r²SCAN relaxed it, with its middle held. A reconstruction may have been missed, and no other thickness was tried."], "values": {"mean_surface_energy_J_per_m2": 1.03, "work_function_eV": [4.3, 2.55], "mean_tensile_surface_stress_averaged_over_directions_N_per_m": 0.7, "outer_atoms_move_out_from_slab_middle_A": [{"Ga": -0.09}, {"Sr": -0.14}]}, "structure": {"cell": {"a": 4.367, "c": 10.578}, "sites": [["Sr", "2g", 0, 0.5, 0.247], ["Pd", "1a", 0, 0, 0], ["Zn", "1b", 0.5, 0.5, 0], ["Zn", "2g", 0, 0.5, 0.6345], ["Ga", "1c", 0.5, 0.5, 0.5], ["Ga", "1d", 0, 0, 0.5], ["Ga", "2g", 0, 0.5, 0.8778]], "relaxed_in": "r²SCAN", "starting_structure": "a calculated one from the Alexandria database", "slab": {"atoms": 20, "thickness_A": 21.2, "surface_cell": {"a": 4.37, "b": 4.37, "gamma": 90.0}}}, "ground_state": {"method": "r²SCAN", "program": "dft", "energy_above_hull_meV_per_atom": 41, "magnetic_order": "none"}, "notes_on_the_results": {"notes": ["Another cut of this face gives 1.05 J/m², as the mean of its two sides."]}, "run_times": {"this_property": ["The learned potential PET-OMat, first guess at the structure, which DFT may not use (10 atoms): 12 s on 4 vCPUs (AMD EPYC).", "The learned potential PET-OMat, screening and relaxations of candidate slabs, 3 runs (at most 112 atoms): from 30 s (1 face) to 4.5 min (13 faces) on 16 vCPUs (Intel Xeon), summing to 5.8 min.", "r²SCAN relaxation in a fixed cell, 4 runs (cell with vacuum): from 59 s (20 atoms, 81 k-points, 5 steps) to 2.7 min (40 atoms, 18 k-points, 7 steps) on 16 vCPUs (Intel Xeon), summing to 7.0 min.", "r²SCAN single point, 7 runs: from 22 s (10 atoms, 1,183 k-points) to 2.3 min (40 atoms, 45 k-points, cell with vacuum) on 16 vCPUs (Intel Xeon), summing to 8.8 min.", "Together these used 5.8 vCPU-hours.", "These runs were for 4 cuts of its faces together."]}}